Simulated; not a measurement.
{"formula": "InZrF5", "space_group": "C2/c", "property": "Bader charges", "method": {"name": "r²SCAN, with Bader's analysis of the density", "program": "our DFT code", "known_error": "In our tests on over 100 crystals, our DFT code's and VASP's mean charges of an element differed by 0.01 e in the median, and by about 0.3 e at most, in perchlorates, where our DFT code's match a calculation with all the electrons."}, "notes": ["A Bader charge is not an oxidation state: in a salt it's usually smaller, and in an alloy it also counts how the atoms share the space.", "Our own script averages the atoms' charges, and gives any maximum of the density on a bond between two like atoms of a non-metal or metalloid to those atoms.", "The remaining notes are on the crystal's structure and ground state.", "The gap of a halide in r²SCAN is typically 25 to 35% too narrow, by our tests."], "caution": "The crystal's structure or ground state is in some doubt; see the notes after the results.", "values": {"mean_charges_e": {"In": 0.96, "Zr": 2.88, "F": -0.77}, "mean_basin_volumes_Å3": {"In": 31.0, "Zr": 10.0, "F": 17.3}}, "structure": {"cell": {"a": 8.123, "b": 7.994, "c": 8.004, "beta": 97.08}, "sites": [["In", "4e", 0, 0.4775, 0.25], ["Zr", "4a", 0, 0, 0], ["F", "4e", 0, 0.9221, 0.25], ["F", "8f", 0.0655, 0.2271, 0.0882], ["F", "8f", 0.2373, 0.0604, 0.5106]], "relaxed_in": "r²SCAN", "starting_structure": "a calculated one from the Alexandria database"}, "ground_state": {"method": "r²SCAN", "program": "our DFT code", "energy_above_hull_meV_per_atom": 75, "magnetic_order": "none"}, "notes_on_the_results": {"notes": ["The remaining notes are on the crystal's structure and ground state.", "The crystal's relaxation moved far from the starting structure.", "Another structure of this formula, one built by analogy with a form of TlZrF₅, in space group P2_1/c, lies 69 meV per atom below the crystal."]}, "run_times": {"this_property": ["Our DFT code, r²SCAN single point with Bader charges (14 atoms, 147 k-points): 18 s on 4 vCPUs (AMD EPYC)."]}}